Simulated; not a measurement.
{"formula": "CaFeCoAs2", "space_group": "I-4m2", "property": "orbital make-up of the electronic states", "method": {"name": "r²SCAN, with Löwdin's projections of the states", "program": "our DFT code", "known_error": "In our tests on 61 crystals, our DFT code and VASP agreed within 0.05 eV on a centre and 1 point on a share nine times in ten, but another choice of orbitals often changes a share by 10 to 60% of itself, and typically moves a centre by 0.1 eV, or by 0.3 for an early metal's d and 0.7 for a metal's p."}, "notes": ["Our DFT code projects the states on free atoms' orbitals, made orthogonal by Löwdin's method, and our own script averages over energy, so counts and shares are approximate.", "A shell's centre is the mean energy of the middle 80% of its filled states, over all its element's atoms, and its marks are the means around their 10% and 90% points. Its count includes its share of the bonds, so a formally empty shell has one too.", "Energies are from the Fermi level, and states are counted down to −12 eV, or −17 for As 4s and As 4p. A shell may have gaps between its marks, so its centre is a mean and needn't be a level. Weight in a distant band can pull a mark far out, and the centre too.", "Densities of states are of both spins, and are converged to about 5%, except beside narrow peaks and in dips. Those at the Fermi level are averaged over about 0.1 eV, so beside a steep edge they take in its tail.", "The rest of the states lies in shells that aren't named, such as most elements' outer s, or in no orbital, as between the atoms. Most metals' empty p shells aren't projected on, so their neighbours' counts and shares take in part of that weight.", "The empty d shell of Ca is projected on for the shares, and not for the counts.", "The d shell of Ca is wide enough to take in part of the neighbours' states, so its weight at the Fermi level can be too high.", "The remaining notes are on the crystal's structure and ground state.", "r²SCAN puts the magnetic metals Cr, Fe and Co too low in energy beside many of their compounds, so one that has been made can seem unstable, most of all where that element is among its competing phases.", "r²SCAN can give a metal moments that are too large, or that the real one lacks, and can choose the wrong order."], "values": {"filled_shells": {"Fe 3d": {"electrons_per_atom": 6.8, "centre_eV": -2.77, "lower_mark_eV": -4.8, "upper_mark_eV": -0.8}, "Co 3d": {"electrons_per_atom": 7.9, "centre_eV": -2.4, "lower_mark_eV": -4.4, "upper_mark_eV": -0.8}, "As 4s": {"electrons_per_atom": 1.7, "centre_eV": -12.0, "lower_mark_eV": -12.9, "upper_mark_eV": -7.5}, "As 4p": {"electrons_per_atom": 4.1, "centre_eV": -4.15, "lower_mark_eV": -6.0, "upper_mark_eV": -1.5}}, "states_at_the_fermi_level_per_eV_per_atom": 0.49, "mean_states_per_eV_per_atom_in_ranges_from_the_fermi_level": {"−1.5 to 0 eV": 0.7, "−0.3 to 0 eV": 0.44, "0 to 0.3 eV": 0.55, "0 to 1.5 eV": 0.73}, "shares_at_the_fermi_level_percent": {"Fe 3d": 32, "Co 3d": 31, "As 4p": 18, "Ca 3d": 10, "As 4s": 2, "the rest": 8}, "states_at_the_fermi_level_per_eV_per_atom_of_its_element": {"Ca 3d": 0.24, "Fe 3d": 0.77, "Co 3d": 0.74, "As 4s": 0.02, "As 4p": 0.22}}, "structure": {"cell": {"a": 3.948, "c": 11.302}, "sites": [["Ca", "2a", 0, 0, 0], ["Fe", "2c", 0, 0.5, 0.25], ["Co", "2d", 0, 0.5, 0.75], ["As", "4e", 0, 0, 0.3643]], "relaxed_in": "r²SCAN", "starting_structure": "a calculated one from the Alexandria database"}, "ground_state": {"method": "r²SCAN", "program": "our DFT code", "energy_above_hull_meV_per_atom": 98, "magnetic_order": "antiferromagnetic"}, "notes_on_the_results": {"notes": ["Within 1.5 eV of the Fermi level the density of states, per eV and atom and averaged over about 0.1 eV, is highest (1.33) at the lower end of that range. Within 1.5 eV of the Fermi level it is lowest (0.27) at −0.50 eV."]}, "run_times": {"this_property": ["Our DFT code, r²SCAN single point with density of states, 2 runs (10 atoms, 7×7×7 k-mesh, 2,028-point k-mesh for the density of states, spin-polarised): 2.2 to 2.8 min each on 16 vCPUs (AMD EPYC).", "Of these, the runs added for the analysis of the shells (methods run: r²SCAN) used 35 vCPU-minutes.", "Of these, the runs added for the analysis of the Fermi level (methods run: r²SCAN) used 44 vCPU-minutes.", "A calculation may also rest on runs that weren't added for it."]}}